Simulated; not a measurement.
{"property": "capture of carriers at a defect's level", "host": "monoclinic HfO₂", "formula": "HfO2", "space_group": "P2_1/c", "defect": "Si on a site of Hf next to an interstitial Cu", "symbol": "Si_Hf–Cu_i", "level": "(0/-1)", "series": ["Capture at the levels of Si_Hf–Cu_i in monoclinic HfO₂", "Capture at the (0/-1) level of Si_Hf in monoclinic HfO₂, alone and with a neighbouring defect", "Capture at the (0/-1) level of Cu_i in monoclinic HfO₂, alone and with a neighbouring defect"], "method": "Every value is calculated by DFT, and not measured, in our plane-wave PAW DFT code. Each is under its method's name: the screened hybrid HSE06; DD-r²SCAN, which is r²SCAN with a share of 1/ε∞ = 0.22 of unscreened exact exchange; the middle-range hybrid HISS; or plain r²SCAN, whose gap is too narrow. The cell has 144 sites, on r²SCAN's lattice, with one mean-value k-point and smooth cutoffs centred on 510 eV (HSE06 and HISS) and 540 eV (DD-r²SCAN and r²SCAN). Each charge's start came from a search of many sites, shapes and spins in r²SCAN and HSE06, on an earlier build. HSE06 relaxed those starts. To find two states that a downhill path joins, one charge's structure is then given the other charge and relaxed. Each method relaxed both states at those spins, and followed each along the line through the minima, with closed shells kept unpolarised. Lower electronic states were searched for at both minima's structures, and not at the other points. The points take a looser SCF tolerance than the default, which moved a test's energy by under 0.2 meV. Where the carrier leaves its orbital on the defect, the difference of the two curves is extended as a straight line. Levels have Kumagai and Oba's correction (Phys. Rev. B 89, 195205), and count from that method's own band edges. The ions beyond the cell are added, as a second vibration that a point charge displaces, to the relaxation energies, Huang–Rhys factors, light, barriers and cross-sections. Cross-sections follow Alkauskas, Yan and Van de Walle (Phys. Rev. B 90, 075202), on each method's anharmonic curves. All take HSE06's electron–phonon coupling with the bands within 26 meV of the edge, uncorrected for the cell's charge, and a point charge's Sommerfeld factor at HSE06's harmonic mean mass. That analysis is by our own code. There is no spin–orbit coupling, dispersion term, vibrational entropy or narrowing of the gap by vibrations.", "lab_check": {"result": "This kind missed most of the marks that were set before it was compared with measurements. Only its levels passed. The figures are HSE06's, mostly for Si, Ge and GaN, and no gate oxide or silicon nitride was checked.", "levels": "Passed in HSE06 and DD-r²SCAN, and missed in the other two. 55 of 57 were found, and missed by 0.13 eV on average (10% of the gap), and by up to 0.67. DD-r²SCAN's missed by 0.13, HISS's by 0.18 and r²SCAN's by 0.28. Differences within a host missed by 0.14 eV, which is 90% of their mean size, though those over 0.2 eV had the right sign in 93% of pairs. The only three in oxides (Ga₂O₃ and ZnO) were all about 0.4 eV too shallow (34 to 71% of their depth). HSE06's gaps of GaN and AlN are 8% too narrow, and the other hybrids' 5 to 16% too wide. Oxides' gaps may be further off.", "relaxation_energies": "Missed. 20 were too large by 0.17 eV on average (53% of the measured mean), as an offset and not a factor, and the other hybrids' were larger still. In GaN about 0.07 eV of that comes from how the measured ones are defined. Changes within a host were good to 28%, and those over 0.1 eV had the right sign in 96% of pairs. Ten phonon energies were 37% too low, largely as they leave out the ions beyond the cell.", "light": "Missed. All 16 energies were too low, by 0.45 eV on average (17%; DD-r²SCAN's missed by 12% and HISS's by 11%) and by up to 1.3 in ZnO, though changes over 0.2 eV within a host all had the right sign. Ten widths in GaN were within 11% on average, but their order was unreliable.", "cross_sections": "Missed badly. 30 of 44 got a value. The 16 that release under three times their relaxation energy were off by a median factor of 10, and by up to 10⁵. The other 14 were off by a median factor of about 6,000, and by up to 10¹⁰ or more, nearly all too low, as were all 7 at attractive centres.", "barriers": "Missed. The cross-sections' own had a value for only 11, which missed by 0.02 eV on average, or as much as their size. Of the 16 classical barriers on the curves, 8 were under 0.1 eV, and the rest were 0.12 to 2.3 eV. So a high barrier or a small cross-section here doesn't show that the real capture is slow."}, "known_error": "A random sample, of 69 levels of 25 defects, was repeated in HSE06 in a cell about twice as large, at one k-point. In gaps over 2 eV the levels moved by 0.3% of the gap on average, the relaxation energies by 1.5% of their mean and the barriers by 5% of theirs. In narrower gaps those were 1.3%, 7% and 27%, the last mostly in a few cases. Cross-sections typically moved under twofold, but at worst by over 10⁵ (in Ge). By the later, fuller set of those repeats, about one in nine distances between the minima, and one in seven Huang–Rhys factors, moved by 10% or more. Searching 26 crossings in all coordinates changed their barriers by about 20% of their mean, and lowered 5 by over 0.1 eV. In a small cell, VASP's HSE06 repeated 172 sums of the two relaxation energies to 0.3% of their mean in the wider gaps, and to 0.5% in the narrower. In one more it ended in another electronic state, and was 55% higher. A barrier that rests on an extended curve is rough. Searching 61 defects again, with three times the random moves, found a lower state at 7 of their 183 stable charges (4%).", "definitions": "Q is the mass-weighted distance along the straight line from the higher charge's minimum (x = 0) to the lower's (x = 1). A charge's relaxation energy is its energy at the other's structure above its own minimum. Its phonon energy is from the cell's curvature along Q about that minimum, and its Huang–Rhys factor counts the phonons in its relaxation. A barrier on the curves is the least classical energy at which the two states meet, with the carrier at its band's edge. Tunnelling or a crossing off the line can make a real activation energy far lower, and a repulsive centre's field adds to it. Marcus's is (released − λ)²/4λ, for the mean relaxation energy λ, where the two are within twofold. A capture is inverted if it releases more than the final charge's relaxation energy. Light's energies are vertical ones, between the level and that band's edge. They're given where they lie in the gap and both charges keep the carrier on the defect, and don't show that it glows. A width is at half height, for a Gaussian. It takes one vibration along the line for all those in the cell, and so is narrower than they would give wherever soft and stiff ones both take part. A cross-section is for direct capture by many phonons alone, into one final structure, and is the coefficient over √(3kT/m), with the density-of-states mass. It leaves out capture through excited or hydrogen-like states, other vibrations, Auger capture and light, so a real one can be far larger. The carrier is taken to be in its band, though many oxides trap holes by themselves. A host's atom between the sites, with an empty site beside it, has sometimes just swung aside by about 1 Å, with its bonds whole. A small v is a vacancy.", "notes_with_values_in_HSE06_unless_they_name_another_method": ["In this host HSE06 traps a hole with no defect, about 0.11 eV from its band's edge. So a defect binds one only by as much as its level is deeper than that."], "band_gap_eV": {"HSE06": 5.72, "DD-r²SCAN": 6.58, "HISS": 6.58, "r²SCAN": 4.59}, "level_above_valence_band_eV": {"HSE06": 4.47, "DD-r²SCAN": 5.07, "HISS": 5.17, "r²SCAN": 3.75}, "distance_between_the_minima_u½Å": {"HSE06": 2.39, "DD-r²SCAN": 2.27, "HISS": 2.34, "r²SCAN": 2.45}, "longest_move_of_an_atom_Å": {"HSE06": 0.2, "DD-r²SCAN": 0.2, "HISS": 0.2, "r²SCAN": 0.21}, "part_of_each_relaxation_energy_from_ions_beyond_the_cell_eV": 0.28, "states": [{"charge": 0, "net_spin_μB": 1, "structure_in_HSE06": "One Cu lies between the sites, with 5 O at 2.02 to 2.23 Å, 1 Si at 2.16 Å and 2 Hf at 2.71 to 2.82 Å. One Si lies 0.81 Å from a 7-fold site of Hf, with 3 O at 1.63 to 1.67 Å, 1 Cu at 2.16 Å and 1 Hf at 2.84 Å. Those two atoms are 2.16 Å apart.", "relaxation_energy_eV": {"HSE06": 1.05, "DD-r²SCAN": 1.08, "HISS": 1.13, "r²SCAN": 0.98}, "phonon_energy_meV": {"HSE06": 34, "DD-r²SCAN": 37, "HISS": 37, "r²SCAN": 32}, "Huang_Rhys_factor": {"HSE06": 26.0, "DD-r²SCAN": 25.0, "HISS": 26.0, "r²SCAN": 25.0}}, {"charge": -1, "net_spin_μB": 0, "structure_in_HSE06": "One Cu lies between the sites, with 5 O at 2.04 to 2.42 Å, 1 Si at 2.17 Å and 4 Hf at 2.72 to 2.85 Å. One Si lies 0.69 Å from a 7-fold site of Hf, with 3 O at 1.68 to 1.72 Å and 1 Cu at 2.17 Å. Those two atoms are 2.17 Å apart.", "relaxation_energy_eV": {"HSE06": 0.93, "DD-r²SCAN": 0.95, "HISS": 1.03, "r²SCAN": 0.78}, "phonon_energy_meV": {"HSE06": 32, "DD-r²SCAN": 34, "HISS": 34, "r²SCAN": 29}, "Huang_Rhys_factor": {"HSE06": 24.0, "DD-r²SCAN": 23.0, "HISS": 25.0, "r²SCAN": 21.0}}], "electron_capture": {"reaction": "Si_Hf–Cu_i(0) + e⁻ → Si_Hf–Cu_i(-1)", "centre": "neutral", "energy_released_eV": {"HSE06": 1.25, "DD-r²SCAN": 1.51, "HISS": 1.4, "r²SCAN": 0.83}, "barrier_on_the_curves_eV": {"HSE06": 0.03, "HISS": 0.04, "r²SCAN": 0.0}, "Marcus's_barrier_eV": {"HSE06": 0.02, "DD-r²SCAN": 0.06, "HISS": 0.02, "r²SCAN": 0.0}, "emitted_light_eV": {"HSE06": 0.31, "DD-r²SCAN": 0.55, "HISS": 0.37}, "absorbed_light_that_frees_the_carrier_eV": {"HSE06": 2.3, "DD-r²SCAN": 2.59, "HISS": 2.53, "r²SCAN": 1.81}, "doubts_on_the_cross_section": "A value over 2.7e-14 cm² passes what s-wave scattering allows at 300 K, so it only shows that the capture is very fast.", "direct_multiphonon_cross_section_at_300_K_cm²": {"HSE06": 1.9e-14, "DD-r²SCAN": 3.5e-15, "HISS": 1.4e-14, "r²SCAN": 4.9e-14}, "its_range_among_the_hybrids_in_decades": 0.7, "in_HSE06": {"coupling_eV_per_u½Å": 0.049, "coupling_taken_at": "Si_Hf–Cu_i(-1)", "Sommerfeld_factor_at_300_K": 1.0, "coefficient_at_300_K_cm³_per_s": 1.8e-07, "cross_section_cm²": {"150 K": 2.3e-14, "450 K": 1.8e-14}, "its_activation_energy_near_300_K_eV": -0.01}}, "hole_capture": {"reaction": "Si_Hf–Cu_i(-1) + h⁺ → Si_Hf–Cu_i(0)", "centre": "attractive", "energy_released_eV": {"HSE06": 4.47, "DD-r²SCAN": 5.07, "HISS": 5.17, "r²SCAN": 3.75}, "barrier_on_the_curves_eV": {"HSE06": "over 2.5", "DD-r²SCAN": "over 2.5", "HISS": "over 2.5"}, "Marcus's_barrier_eV": {"HSE06": "over 2.5", "DD-r²SCAN": "over 2.5", "HISS": "over 2.5", "r²SCAN": 2.34}, "emitted_light_eV": {"HSE06": 3.42, "DD-r²SCAN": 3.99, "HISS": 4.04, "r²SCAN": 2.77}, "its_width_at_0_K_eV": {"HSE06": 0.52, "DD-r²SCAN": 0.54, "HISS": 0.55, "r²SCAN": 0.5}, "absorbed_light_that_frees_the_carrier_eV": {"HSE06": 5.41, "DD-r²SCAN": 6.03, "HISS": 6.2, "r²SCAN": 4.54}, "doubts_on_the_cross_section": "In HSE06 the capture releases over three times its relaxation energy, where one vibration gives far too little, and other routes usually take over. An attractive centre often captures much faster through its hydrogen-like states.", "direct_multiphonon_cross_section_at_300_K_cm²": {"HSE06": "under 1e-24", "DD-r²SCAN": "under 1e-24", "HISS": "under 1e-24", "r²SCAN": "under 1e-24"}, "in_HSE06": {"coupling_eV_per_u½Å": 0.013, "coupling_taken_at": "Si_Hf–Cu_i(0)", "Sommerfeld_factor_at_300_K": 15.0}}, "agreement_between_methods": {"the_level_lies": {"in the gap's upper half": "HSE06, DD-r²SCAN, HISS and r²SCAN"}, "the_lower_barrier_on_the_curves_is": {"the electron's": "HSE06, DD-r²SCAN, HISS and r²SCAN"}, "the_electron's_capture_is": {"inverted": "HSE06, DD-r²SCAN, HISS and r²SCAN"}, "the_hole's_capture_is": {"inverted": "HSE06, DD-r²SCAN, HISS and r²SCAN"}, "range_of_λ_among_the_hybrids_as_percent_of_its_mean": 9}, "atoms_in_HSE06": {"orbital_that_takes_the_carrier": "By Löwdin's projections at x = 0.5 and one k-point, which can make like atoms differ, it has 36% on Si1 (mostly s) and 30% on Cu1 (mostly d), and 1% on the half of the atoms that is furthest from the defect.", "bonds_and_near_distances_that_change_most_Å_from_0_to_-1": ["O7–Cu1 2.217 → 2.420", "O6–Cu1 2.067 → 2.247", "Hf2–Cu1 2.884 → 2.746", "O4–Cu1 2.019 → 2.144", "O8–Cu1 2.231 → 2.156", "Hf3–O6 2.110 → 2.043"], "columns": "atom | place at x = 0, in Å from the defect's middle | move to x = 1, in Å | moments at x = 0 and 1, in μB | Bader charges likewise", "nearest_atoms": ["Cu1 | -1.04 -0.18 -0.21 | -0.14 0.09 -0.06 | 0.40 0.00 | 0.57 0.41", "Si1 | 1.04 0.18 0.21 | -0.11 -0.04 -0.02 | 0.25 0.00 | 2.54 2.11", "O1 | 1.56 1.42 -0.71 | 0.01 -0.01 0.00 | 0.03 0.00 | -1.55 -1.54", "O2 | 2.17 -1.01 0.27 | 0.01 0.01 0.01 | 0.04 0.00 | -1.54 -1.54", "O3 | 1.17 0.69 1.80 | -0.01 0.01 0.01 | 0.03 0.00 | -1.54 -1.53", "O4 | -1.48 1.21 1.18 | -0.12 0.11 0.10 | 0.05 0.00 | -1.36 -1.36", "O5 | -0.98 1.12 -1.81 | -0.04 0.04 -0.07 | 0.02 0.00 | -1.36 -1.35", "O6 | -0.47 -1.67 -1.53 | -0.02 -0.08 -0.09 | 0.05 0.00 | -1.35 -1.35", "O7 | -0.98 -1.78 1.32 | -0.07 -0.08 0.05 | 0.03 0.00 | -1.35 -1.35", "O8 | -3.04 -1.07 0.24 | 0.00 0.02 0.00 | 0.01 0.00 | -1.36 -1.35", "Hf1 | -1.93 -2.73 -0.43 | 0.02 0.03 0.00 | 0.00 0.00 | 2.76 2.75", "Hf2 | -1.92 2.56 -0.41 | 0.01 0.00 0.01 | 0.00 0.00 | 2.76 2.74", "Hf3 | 0.71 -3.06 -2.59 | 0.00 -0.01 -0.02 | 0.01 0.00 | 2.77 2.76"]}, "curves_in_HSE06": {"columns": "x | Q in u½Å | the cell's energy in eV above its own minimum, of Si_Hf–Cu_i(0) | of Si_Hf–Cu_i(-1). Brackets mark a point that the curve leaves out, as one charge's electrons are changing their state there or before it, and a dash one that wasn't obtained.", "points": ["-1.72 | -4.10 | 2.603 | (4.086)", "-1.27 | -3.04 | 1.408 | (2.940)", "-0.85 | -2.02 | 0.609 | 2.019", "-0.42 | -1.00 | 0.147 | 1.253", "0.00 | 0.00 | 0.000 | 0.649", "0.25 | 0.60 | 0.050 | 0.373", "0.50 | 1.19 | 0.197 | 0.168", "0.75 | 1.79 | 0.437 | 0.043", "1.00 | 2.39 | 0.765 | 0.000", "1.45 | 3.47 | 1.571 | 0.143", "1.93 | 4.61 | 2.682 | 0.600", "2.42 | 5.78 | 4.087 | 1.396", "2.94 | 7.03 | 5.837 | 2.593"]}, "host_crystal": {"primitive_cell_Å": ["5.1136 0.0000 -0.0068", "0.0000 5.1816 0.0000", "-0.8647 0.0000 5.2237"], "supercell_matrix": [[-1, 2, -1], [1, 2, 1], [2, -1, -1]], "nearest_image_Å": 12.4, "means_over_directions_in_r²SCAN": {"optical_permittivity": 4.55, "static_permittivity": 17.6, "mean_longitudinal_optical_phonon_meV": 83}, "masses_of_one_band_and_valley_in_HSE06": {"electron": {"density_of_states": 1.6, "harmonic_mean": 1.3}, "hole": {"density_of_states": 3.1, "harmonic_mean": 2.7}}}, "run_times": ["HSE06 relaxation and search for lower electronic states in our DFT code, 3 runs (145 atoms): 33 to 40 s each on one H100.", "HSE06 in our DFT code: both charges' relaxations, the points of both curves, and the searches for lower electronic states (145 atoms): 253 s on one H100.", "HSE06 relaxation of the perfect supercell, and band edges in the primitive cell, in our DFT code (144 atoms): 19 s on one H200.", "HSE06 electron–phonon couplings with the band edges in our DFT code (145 atoms): 167 s on one H100.", "DD-r²SCAN in our DFT code: both charges' relaxations, the points of both curves, and the searches for lower electronic states (145 atoms): 430 s on one H100.", "DD-r²SCAN relaxation of the perfect supercell, and band edges in the primitive cell, in our DFT code (144 atoms): 17 s on one H200.", "HISS in our DFT code: both charges' relaxations, the points of both curves, and the searches for lower electronic states (145 atoms): 391 s on one H100.", "HISS relaxation of the perfect supercell, and band edges in the primitive cell, in our DFT code (144 atoms): 49 s on one H200.", "r²SCAN in our DFT code: both charges' relaxations, the points of both curves, and the searches for lower electronic states (145 atoms): 1,307 s on 32 vCPUs (AMD EPYC 9755).", "r²SCAN relaxation of the perfect supercell, and band edges in the primitive cell, in our DFT code (144 atoms): 20 s on 32 vCPUs (AMD EPYC)."]}